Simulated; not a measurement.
{"material": "Im-3m Fe(100) on Pa-3 PdAs₂(100)", "family": "joints between two conductors", "design": {"substrate": "PdAs2", "film": "Fe", "fit": 1}, "method": "One abrupt interface between two stoichiometric slabs in vacuum, at 0 K, with the film strained to the substrate. Indices are on the axes of each space group's standard setting. Each crystal was relaxed beforehand in r²SCAN+rVV10 in VASP. The learned potential PET-MAD ranked its faces and endings, and with D3 chose the arrangement, and but for magnetic metals and some other magnets set the film's thinning and inner displacements and each slab's far face, which DFT holds as they are. r²SCAN+rVV10 in our DFT code (PAW, 480 eV, dipole correction) relaxed up to 6 Å on each side of the interface, and the same atoms of each slab alone, for up to three pairs of endings. The values are those of the pair with the highest work of separation less the cost of its two cuts, which is the potential's less what the bare slabs gain in DFT.", "check_against_measurements": {"summary": "The works were compared with published values for 30 pairs. The 6 pairs of solid elements, whose values rest on estimated surface energies, were 0.27 J/m² off (root mean square), but the 24 of a metal on a carbide, nitride or boride, mostly measured as liquid drops and then raised by 28% (the median by which the solid metals' calculated surface energies exceed their liquids' measured surface tensions), were 1.3 J/m² too high on average, and their differences hardly beat predicting none (1.15 against 1.26 J/m²). The work functions of 41 faces, nearly all of elements, were 0.31 eV off, and 0.11 eV too low on average. Works between other compounds, and the distance, are unchecked. About a fifth of the library was added after this comparison: most of its magnets, ordered alloys and semimetals, every crystal of over 24 atoms, and those with Pr, Nd or a noble gas.", "properties": {"work of separation": {"bar": "missed, with an error in a change of 1.18 J/m², against a bar of 0.45 and 1.44 for predicting no change", "least_change_taken_as_resolved": "1.45 J/m²"}, "contact potential": {"bar": "missed, with an error in a change of 0.41 eV, against a bar of 0.30 and 0.82 for predicting no change", "least_change_taken_as_resolved": "0.45 eV"}}}, "warnings": ["Nothing tests how far the two crystals would react in time, or whether this interface could be grown. Other faces, endings or oxygen contents can give very different values."], "caution": "Some of these results are doubtful; see the notes after them.", "substrate": {"formula": "PdAs2", "space_group": "Pa-3", "lattice_lengths_A": [6.01, 6.01, 6.01], "face": "(100)", "cells_in_the_ending": 1, "outer_planes_before_relaxing": "As₂, Pd₂ at 0.7 Å, As₂ at 1.4 Å", "on_the_relaxed_bare_face": "each element's outermost atom lies at a depth of 0.0 Å for As and 0.7 Å for Pd", "bare_work_function_eV": 5.09}, "film": {"formula": "Fe", "space_group": "Im-3m", "lattice_lengths_A": [2.855, 2.855, 2.855], "face": "(100)", "cells_in_the_ending": 1, "outer_planes_before_relaxing": "Fe, Fe at 1.4 Å, Fe at 2.9 Å", "note": "The lattice lengths are the unstrained crystal's, and the bare levels the strained film's.", "bare_work_function_eV": 3.84}, "fit": "9 cells of Fe(100) on 2 of PdAs₂(100), with [010] along [011], in 72.2 Å² and 129 atoms; the film is strained by −0.8% and −0.8% in the plane and +0.8% along its normal", "values": {"work_of_separation_J_per_m2": 2.61, "shortest_distance_across_A": 2.37, "contact_potential_eV": -1.25}, "standard_errors": {}, "definitions": {"work_of_separation_J_per_m2": "The energy to part the interface into two relaxed slabs, with the film still strained.", "shortest_distance_across_A": "The shortest distance between an atom of the substrate and one of the film.", "contact_potential_eV": "The film's work function less the substrate's, on the bare faces that join."}, "search": ["the learned potential PET-MAD, with D3's dispersion, relaxed 32 placings, and has a work of separation of 4.08 J/m² for this one", "PdAs₂ ends, before relaxing and in one cell of its face, in As₂, Pd₂ at 0.7 Å, As₂ at 1.4 Å", "the potential has no spin, and was given Cr in place of Fe", "in the search, ferromagnetic Fe kept its bulk's structure throughout"], "other_endings": [], "bonding": "shortest distance across 2.37 Å (Fe–As, the film's atom first); contacts within 1.17 times their covalent radii and 0.7 Å of both atoms' shortest: Fe–As 26.3 per nm² at 2.37–2.68 Å, Fe–Pd 8.3 per nm² at 2.77–2.86 Å", "structure": {"cell_A": [[6.01, 6.01, 0.0], [-6.01, 6.01, 0.0], [0.0, 0.0, 38.4]], "symbols": "As As Pd Pd As As As As Pd Pd As As As As Pd Pd As As As As Pd Pd As As As As Pd Pd As As As As Pd Pd As As As As Pd Pd As As As As Pd Pd As As Fe Fe Fe Fe Fe Fe Fe Fe Fe Fe Fe Fe Fe Fe Fe Fe Fe Fe Fe Fe Fe Fe Fe Fe Fe Fe Fe Fe Fe Fe Fe Fe Fe Fe Fe Fe Fe Fe Fe Fe Fe Fe Fe Fe Fe Fe Fe Fe Fe Fe Fe Fe Fe Fe Fe Fe Fe Fe Fe Fe Fe Fe Fe Fe Fe Fe Fe Fe Fe Fe Fe Fe Fe Fe Fe Fe Fe Fe Fe Fe Fe", "substrate_atoms": 48, "positions_from_the_learned_potential_A": [[3.78, 3.87, 7.34], [-0.78, 6.88, 7.34], [-0.05, 3.07, 8.09], [-2.96, 6.07, 8.09], [2.32, 2.39, 8.56], [0.68, 5.4, 8.56], [3.71, 5.3, 10.32], [-0.71, 8.31, 10.32], [-6.0, 6.0, 11.0], [3.0, 3.0, 10.99], [-3.71, 6.71, 11.68], [0.71, 3.71, 11.68], [-2.3, 9.7, 13.3], [-0.67, 6.67, 13.36], [0.01, 2.99, 13.94], [-2.98, 5.98, 13.96], [-3.75, 8.25, 14.59], [0.67, 5.23, 14.8], [3.61, 5.31, 16.22], [-0.77, 8.22, 16.33], [-0.06, 11.93, 16.8], [-3.08, 8.89, 16.84], [-3.83, 6.59, 17.58], [1.33, 3.94, 18.23], [-2.23, 3.87, 7.34], [-0.78, 0.87, 7.34], [-0.05, 9.08, 8.09], [3.05, 6.07, 8.09], [2.32, 8.4, 8.56], [-5.33, 5.4, 8.56], [-2.3, 5.3, 10.32], [-0.71, 2.3, 10.32], [0.01, 6.0, 11.0], [3.0, 9.01, 10.99], [2.3, 6.71, 11.68], [0.71, 9.72, 11.68], [-2.28, 3.67, 13.33], [5.3, 6.71, 13.32], [0.03, 8.99, 14.02], [2.97, 6.01, 13.97], [2.36, 8.34, 14.79], [0.73, 11.28, 14.61], [-2.26, 5.21, 16.41], [-0.72, 1.81, 18.19], [-0.11, 6.03, 17.22], [-2.96, 3.03, 17.12], [2.25, 6.83, 17.61], [-0.53, 9.84, 18.21], [1.41, 5.82, 31.06], [3.41, 5.82, 29.62], [1.41, 5.82, 28.18], [3.41, 5.82, 26.74], [1.41, 5.82, 25.31], [3.41, 5.82, 23.87], [1.41, 5.82, 22.43], [3.41, 5.82, 20.99], [1.41, 5.82, 19.55], [3.41, 7.82, 31.06], [-0.59, 1.81, 29.62], [3.41, 7.82, 28.18], [-0.59, 1.81, 26.74], [3.41, 7.82, 25.31], [-0.59, 1.81, 23.87], [3.41, 7.82, 22.43], [-0.59, 1.81, 20.99], [3.41, 7.82, 19.55], [-0.59, 3.82, 31.06], [1.41, 3.82, 29.62], [-0.59, 3.82, 28.18], [1.41, 3.82, 26.74], [-0.59, 3.82, 25.31], [1.41, 3.82, 23.87], [-0.59, 3.82, 22.43], [1.41, 3.82, 20.99], [-0.59, 3.82, 19.55], [3.41, 3.82, 31.06], [-0.59, 9.83, 29.62], [3.41, 3.82, 28.18], [-0.59, 9.83, 26.74], [3.41, 3.82, 25.31], [-0.59, 9.83, 23.87], [3.41, 3.82, 22.43], [-0.59, 9.83, 20.99], [3.41, 3.82, 19.55], [5.42, 5.82, 31.06], [-4.6, 5.82, 29.62], [5.42, 5.82, 28.18], [-4.6, 5.82, 26.74], [5.42, 5.82, 25.31], [-4.6, 5.82, 23.87], [5.42, 5.82, 22.43], [-4.6, 5.82, 20.99], [5.42, 5.82, 19.55], [1.41, 1.81, 31.06], [-2.6, 7.82, 29.62], [1.41, 1.81, 28.18], [-2.6, 7.82, 26.74], [1.41, 1.81, 25.31], [-2.6, 7.82, 23.87], [1.41, 1.81, 22.43], [-2.6, 7.82, 20.99], [1.41, 1.81, 19.55], [-0.59, 7.82, 31.06], [1.41, 7.82, 29.62], [-0.59, 7.82, 28.18], [1.41, 7.82, 26.74], [-0.59, 7.82, 25.31], [1.41, 7.82, 23.87], [-0.59, 7.82, 22.43], [1.41, 7.82, 20.99], [-0.59, 7.82, 19.55], [1.41, 9.83, 31.06], [-2.6, 3.82, 29.62], [1.41, 9.83, 28.18], [-2.6, 3.82, 26.74], [1.41, 9.83, 25.31], [-2.6, 3.82, 23.87], [1.41, 9.83, 22.43], [-2.6, 3.82, 20.99], [1.41, 9.83, 19.55], [-2.6, 5.82, 31.06], [-0.59, 5.82, 29.62], [-2.6, 5.82, 28.18], [-0.59, 5.82, 26.74], [-2.6, 5.82, 25.31], [-0.59, 5.82, 23.87], [-2.6, 5.82, 22.43], [-0.59, 5.82, 20.99], [-2.6, 5.82, 19.55]], "relaxed_positions_A": [[3.78, 3.87, 7.34], [-0.78, 6.88, 7.34], [-0.05, 3.07, 8.09], [-2.96, 6.07, 8.09], [2.32, 2.39, 8.56], [0.68, 5.4, 8.56], [3.71, 5.3, 10.32], [-0.71, 8.31, 10.32], [-6.0, 6.0, 11.0], [3.0, 3.0, 10.99], [-3.71, 6.71, 11.68], [0.71, 3.71, 11.68], [-2.29, 9.66, 13.31], [-0.65, 6.65, 13.34], [0.01, 2.97, 13.91], [-2.97, 5.95, 13.94], [-3.75, 8.23, 14.61], [0.69, 5.21, 14.74], [3.66, 5.28, 16.23], [-0.73, 8.23, 16.33], [-0.06, 11.95, 16.84], [-3.05, 8.93, 16.87], [-3.79, 6.59, 17.4], [1.25, 3.95, 18.27], [-2.23, 3.87, 7.34], [-0.78, 0.87, 7.34], [-0.05, 9.08, 8.09], [3.05, 6.07, 8.09], [2.32, 8.4, 8.56], [-5.33, 5.4, 8.56], [-2.3, 5.3, 10.32], [-0.71, 2.3, 10.32], [0.01, 6.0, 11.0], [3.0, 9.01, 10.99], [2.3, 6.71, 11.68], [0.71, 9.72, 11.68], [-2.3, 3.65, 13.3], [5.32, 6.68, 13.34], [0.03, 8.96, 14.01], [2.99, 5.96, 13.97], [2.37, 8.27, 14.75], [0.72, 11.25, 14.64], [-2.21, 5.17, 16.27], [-0.81, 1.83, 18.23], [-0.06, 5.98, 17.11], [-2.89, 2.99, 17.04], [2.23, 6.81, 17.56], [-0.39, 9.79, 18.28], [1.41, 5.81, 31.02], [3.41, 5.81, 29.58], [1.41, 5.81, 28.14], [3.41, 5.81, 26.7], [1.41, 5.81, 25.26], [3.41, 5.8, 23.82], [1.4, 5.8, 22.39], [3.39, 5.82, 20.95], [1.38, 5.92, 19.58], [3.41, 7.82, 31.02], [-0.6, 1.81, 29.58], [3.41, 7.82, 28.14], [-0.6, 1.81, 26.7], [3.41, 7.82, 25.26], [-0.59, 1.8, 23.82], [3.41, 7.8, 22.39], [-0.6, 1.84, 20.9], [3.23, 7.8, 19.54], [-0.6, 3.81, 31.02], [1.41, 3.81, 29.58], [-0.6, 3.81, 28.14], [1.41, 3.81, 26.7], [-0.6, 3.81, 25.26], [1.41, 3.8, 23.82], [-0.58, 3.79, 22.39], [1.39, 3.81, 20.9], [-0.86, 3.94, 19.4], [3.41, 3.81, 31.02], [-0.6, 9.82, 29.58], [3.41, 3.81, 28.14], [-0.6, 9.82, 26.7], [3.41, 3.81, 25.26], [-0.6, 9.82, 23.82], [3.41, 3.8, 22.35], [-0.56, 9.78, 20.89], [3.45, 3.8, 19.5], [5.41, 5.81, 31.02], [-4.61, 5.81, 29.58], [5.41, 5.81, 28.14], [-4.61, 5.81, 26.7], [5.41, 5.81, 25.26], [-4.61, 5.82, 23.82], [5.42, 5.81, 22.35], [-4.55, 5.81, 20.92], [5.4, 5.82, 19.59], [1.41, 1.81, 31.02], [-2.6, 7.82, 29.58], [1.41, 1.81, 28.14], [-2.6, 7.82, 26.7], [1.41, 1.81, 25.26], [-2.61, 7.82, 23.82], [1.4, 1.82, 22.35], [-2.59, 7.79, 20.92], [1.51, 1.73, 19.44], [-0.6, 7.82, 31.02], [1.41, 7.82, 29.58], [-0.6, 7.82, 28.14], [1.41, 7.82, 26.7], [-0.6, 7.82, 25.26], [1.4, 7.82, 23.83], [-0.61, 7.82, 22.39], [1.37, 7.84, 20.98], [-0.61, 7.58, 19.42], [1.41, 9.82, 31.02], [-2.6, 3.81, 29.58], [1.41, 9.82, 28.14], [-2.6, 3.81, 26.7], [1.41, 9.82, 25.26], [-2.6, 3.81, 23.83], [1.4, 9.83, 22.39], [-2.59, 3.83, 21.01], [1.73, 9.85, 19.4], [-2.6, 5.81, 31.02], [-0.6, 5.81, 29.58], [-2.6, 5.81, 28.14], [-0.6, 5.81, 26.7], [-2.6, 5.81, 25.26], [-0.6, 5.81, 23.83], [-2.61, 5.83, 22.4], [-0.64, 5.79, 20.98], [-2.55, 5.81, 19.33]], "largest_force_eV_per_A": 0.074}, "notes_on_the_results": {"warnings": ["The joined cell has rearranged, moving an atom of As in PdAs₂ by 2.0 Å, and another search could end elsewhere."]}, "run_times": ["structure search with the learned potential PET-MAD and D3 (129 atoms): 156 s on 16 vCPUs (AMD EPYC).", "r²SCAN+rVV10 relaxation of a slab in our DFT code, 3 runs (48 to 129 atoms): 68 to 1,439 s each on 16 vCPUs (AMD EPYC).", "r²SCAN+rVV10 single point of a slab in our DFT code, 3 runs (48 to 129 atoms): 37 to 1,139 s each on 16 vCPUs (AMD EPYC, Intel Xeon)."]}